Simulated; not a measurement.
{"formula": "Mn3TiS6", "space_group": "R3", "property": "a calculation that gave no result", "of": {"calculation": "magnetocrystalline anisotropy", "settings": {"functional": "r2SCAN", "self-consistent": false}}, "method": {"name": "magnetocrystalline anisotropy, for the crystal as relaxed in r²SCAN", "program": "dft"}, "notes": ["The remaining notes are on the crystal's structure and ground state.", "Without a U, r²SCAN can turn an insulating sulfide or selenide with moments into a metal, as r²SCAN did GaV₄S₈ in our tests, though most such metals had no gap in HSE06 either.", "r²SCAN can give a metal moments that are too large, or that the real one lacks, and can choose the wrong order."], "caution": "The crystal's structure or ground state is in some doubt; see the notes after the results.", "structure": {"cell": {"a": 6.145, "c": 16.817}, "sites": [["Mn", "3a", 0, 0, 0], ["Mn", "3a", 0, 0, 0.1911], ["Mn", "3a", 0, 0, 0.495], ["Ti", "3a", 0, 0, 0.6857], ["S", "9b", -0.007, 0.3097, 0.0898], ["S", "9b", 0.015, 0.697, 0.5919]], "relaxed_in": "r²SCAN", "starting_structure": "a calculated one from the Alexandria database"}, "ground_state": {"method": "r²SCAN", "program": "dft", "energy_above_hull_meV_per_atom": 61, "magnetic_order": "ferromagnetic", "kind_of_order_is_decided_in_this_method": false}, "notes_on_the_results": {"notes": ["The anisotropy is not settled, since spin–orbit coupling cants the spins or mixes the levels too strongly for second variation to hold. Second variation gives K = 12.85 MJ/m³, which isn't given as a value. Spin–orbit coupling is added to the collinear state by second variation. In r²SCAN the spin moments within atomic spheres are Mn1 3.67, Mn2 4.09, Mn3 4.01, Ti 0.41, S2 −0.04 μB. The net spin moment gives μ₀M = 0.83 T. The magnetic atoms are taken to be those of Mn1, Mn2, Mn3 and Ti. The finest k-mesh has 1,728 points, with 108 empty bands and a smearing of 0.1 eV.", "The remaining notes are on the crystal's structure and ground state.", "The magnetic order is undecided, since the lowest states are too close to rank with confidence.", "The Mn and Ti ions lie on a symmetry axis and, by a rough count from the net moment, may have their d level partly filled, and no run started from a Jahn–Teller distortion that alternates from ion to ion. So r²SCAN could have missed a gap that needs such a distortion, or an order of the orbitals or charges."]}, "run_times": {"this_calculation": ["r²SCAN single point with force-theorem magnetic anisotropy, 2 runs (10 atoms, 6×6×6 k-mesh, spin-polarised): 57 s and 2.9 min (12×12×12 k-mesh for the non-self-consistent bands) on 16 vCPUs (AMD EPYC).", "pymatgen, Ewald sums of magnetic dipoles: 1 s on 4 vCPUs (AMD EPYC).", "Together these used 62 vCPU-minutes."]}}